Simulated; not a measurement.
{"molecule": "MnH(CO)4", "what": "The cross section and rate for the ionisation of tetracarbonylhydridomanganese by electrons, with its polarisability, in the gas", "formula": "C4HMnO4", "ligands": {"CO": "carbonyl"}, "about": "Each species is calculated as one molecule in vacuum, in its lowest form found. Molecules are chosen to fill series, and some have never been made.", "series": ["The ions of MH(CO)4, in the gas", "The ions of Mn(CO)4X, in the gas", "The ions of MnH(CO)ₙ, in the gas"], "method": {"structure": "The lowest form found of the neutral, a singlet, from starts that the learned potential OrbMol-v2 proposed. It was relaxed in ωB97X-D3(BJ), in PySCF.", "cross_section": "The binary-encounter-Bethe (BEB) model of Kim and Rudd (Phys. Rev. A 50, 3954), a formula with no fitted constant, on the binding and kinetic energies of Hartree–Fock orbitals from PySCF 2.15.1. Those are in def2-TZVP. The level with the largest share (90%) of the orbital that ωB97X-D3(BJ)'s ion lacks is moved to ωB97M-V's vertical ionisation energy, as is any that lies above that, and the others keep Hartree–Fock's energies, which are often too deep. The rates depend strongly on those levels, so they're rougher than the peak. It's the total over all the ions that a collision gives, but leaves out excitation followed by autoionisation. Orbitals of like energies are listed together. Atoms beyond Ne have that basis uncontracted, and SBKJC core potentials, after Huo and Kim (Chem. Phys. Lett. 319, 576). Ionisation from those cores is left out.", "on_G₀W₀'s_levels": "The same sum, on ωB97X-D3(BJ)'s orbitals in that basis, with their binding energies from PySCF's G₀W₀ (density-fitted, by analytic continuation), and with no level moved. Each estimates a band of the photoelectron spectrum, without spin–orbit coupling, though beyond about 20 eV a real band often breaks up into satellites. Levels that DFT puts deeper than 40 eV only keep DFT's energies, and are marked so. A level's make-up is Löwdin's, in the free atoms' orbitals.", "dipole_and_polarisability": "ωB97M-V without its VV10 term, in PySCF, with all electrons in x2c-TZVPPall and diffuse functions. The polarisability is the electronic part alone, from the dipole in small static fields."}, "checks_against_measurements": ["On 1 measured peak cross section of a transition metal's compound, BEB on Hartree–Fock's levels is off by 0.30 Å² (2.0%), but that is too few to judge. BEB on G₀W₀'s levels is off by 9.7%.", "The rates, and the cross sections away from the peak, aren't checked.", "On 23 measured first photoelectron bands of transition metals' compounds (mostly closed shells), G₀W₀ is off by a mean of 0.25 eV (2.6%) and at most 0.7 eV, which passes the limit of 5% that was set beforehand. Their deeper levels aren't checked.", "On 16 measured polarisabilities (of hydrides, halides, three metallocenes and OsO4), ωB97M-V is off by a mean of 0.31 Å³ (3.6%), which passes the limit of 6% that was set beforehand, as do its trends. It had no case like this one, so this counts as unchecked."], "vertical_ionisation_energy_eV": {"ωB97M-V": 8.56, "PBE0-D3(BJ)": 8.72, "r²SCAN-D4": 8.98, "B2GP-PLYP-D3(BJ)": 9.52, "CCSD(T)": 8.85}, "Hartree–Fock_orbitals_[binding_eV,kinetic_eV,electrons]": [[10.6, 37.7, 2], [10.7, 118.5, 2], [11.5, 130.7, 2], [11.6, 129.4, 2, "moved to the ionisation energy"], [16.6, 56.3, 4], [17.0, 56.1, 2], [17.6, 54.0, 8], [18.1, 51.8, 8], [19.5, 52.1, 2], [22.1, 71.0, 6], [23.0, 58.1, 2], [41.4, 77.8, 8], [67.4, 93.1, 6], [105.1, 50.9, 2], [309.8, 436.2, 8], [562.3, 794.4, 8]], "BEB_cross_section_Å²": {"10 eV": 0.0962, "12 eV": 0.46, "15 eV": 1.2, "20 eV": 2.89, "30 eV": 7.14, "50 eV": 11.5, "70 eV": 13.1, "100 eV": 13.7, "200 eV": 12.1, "500 eV": 7.79, "1000 eV": 4.92}, "its_peak": {"eV": 100, "Å²": 13.7}, "BEB_rate_coefficient_for_Maxwellian_electrons_m³_per_s": {"kT = 2 eV": {"value": 2.3e-16, "with_the_methods'_highest_and_lowest_ionisation_energies": [1.8e-16, 2.3e-16]}, "kT = 3 eV": {"value": 1.8e-15, "with_the_methods'_highest_and_lowest_ionisation_energies": [1.5e-15, 1.8e-15]}, "kT = 5 eV": {"value": 1.2e-14, "with_the_methods'_highest_and_lowest_ionisation_energies": [1.1e-14, 1.2e-14]}, "kT = 10 eV": {"value": 7.1e-14, "with_the_methods'_highest_and_lowest_ionisation_energies": [6.9e-14, 7.1e-14]}}, "on_G₀W₀'s_levels": {"G₀W₀_levels_[binding_eV,kinetic_eV,electrons,make-up]": [[8.6, 122.1, 4, "74% Mn 3d"], [8.9, 125.1, 2, "75% Mn 3d"], [10.4, 46.3, 2, "55% H 1s, 21% Mn 3d"], [14.5, 56.2, 2, "35% C 2s, 30% O 2p"], [14.8, 64.6, 4, "28% C 2s, 26% O 2p"], [15.9, 55.5, 6, "67% O 2p, 29% C 2p"], [16.3, 52.8, 10, "60% O 2p, 33% C 2p"], [16.9, 57.1, 2, "48% O 2p, 20% C 2p"], [19.0, 71.3, 6, "54% O 2p, 20% O 2s"], [19.7, 54.5, 2, "30% C 2s, 25% O 2p"], [35.0, 78.9, 8, "57% O 2s"], [58.4, 92.9, 6, "98% Mn 3p", "DFT's"], [91.1, 50.7, 2, "94% Mn 3s", "DFT's"], [283.2, 435.4, 8, "99% C 1s", "DFT's"], [525.4, 793.7, 8, "100% O 1s", "DFT's"]], "BEB_cross_section_Å²": {"10 eV": 0.259, "12 eV": 0.825, "15 eV": 1.69, "20 eV": 4.39, "30 eV": 9.41, "50 eV": 14.2, "70 eV": 15.9, "100 eV": 16.4, "200 eV": 14.2, "500 eV": 9.05, "1000 eV": 5.68}, "its_peak": {"eV": 95, "Å²": 16.4}, "BEB_rate_coefficient_for_Maxwellian_electrons_m³_per_s": {"kT = 2 eV": 4e-16, "kT = 3 eV": 2.8e-15, "kT = 5 eV": 1.7e-14, "kT = 10 eV": 9.5e-14}, "agreement": "Its first level, at 8.60 eV, is within 1% of ωB97M-V's vertical ionisation energy. Its peak is 20% above that on Hartree–Fock's levels, and its rate at kT = 3 eV is 58% above theirs."}, "in_ωB97M-V": {"dipole_moment_D": 1.59, "mean_polarisability_Å³": 13.5}, "atoms_in_ωB97X-D3(BJ)_Å": "Mn 0.000 0.000 0.000; H -0.309 -1.231 0.936; C -1.214 0.787 1.159; O -1.928 1.210 1.934; C 1.088 -1.274 -0.795; O 1.764 -2.093 -1.197; C 0.254 1.404 -1.180; O 0.444 2.281 -1.881; C 1.359 0.512 1.058; O 2.216 0.809 1.749", "run_times": ["ωB97X-D3(BJ) relaxations of a neutral species, with its vibrations, and its single points in four functionals and with spin–orbit coupling, and its ions at that structure, its Hartree–Fock orbitals and its dipole in small fields, in PySCF (10 atoms): 1,229 s on 8 vCPUs (AMD EPYC).", "ωB97X-D3(BJ) single points of a neutral and its cation, with the neutral's Hartree–Fock orbitals and G0W0 levels, in PySCF (10 atoms): 108 s on 8 vCPUs (AMD EPYC)."]}